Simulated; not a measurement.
{"material": "amorphous Mg₀.₆P₀.₄O₁.₆ on GaN", "family": "amorphous insulators on GaN and silicon carbide", "design": {"channel": "GaN", "host": "Mg", "guest": "P", "share": 0.4, "nitrogen": 0}, "what": "one periodic stack of amorphous Mg₀.₆P₀.₄O₁.₆ and GaN(0001), with two interfaces", "formula": "Ga120Mg30H18N120O89P20", "method": "Quenched from the melt with the learned potential PET-MAD, and partly relaxed in r²SCAN with the channel's inner planes held. The barriers use this stack's line-up, HSE06 edges for the channel, and dielectric-dependent PBE0 edges for the vibrating glass. The channel is two mirrored halves, whose backs are capped with hydrogen and face each other across a gap.", "check_against_measurements": {"summary": "Barriers for holes were compared with 18 photoemission values from three groups, mostly of simple oxides on GaN. A change of insulator within one group's values was 0.63 eV off, against 1.03 eV for predicting no change, but among the metal oxides alone it was hardly better than predicting no change. Barriers for electrons failed the same check (1.6 eV off, no better than no change), and oxynitrides, the interface's own dipole and the other properties are unchecked.", "properties": {"barrier for holes": {"bar": "missed, with an error in a change of 0.63 eV, where 0.5 was allowed and predicting no change gives 1.03", "least_change_taken_as_resolved": "0.65 eV"}}, "failed": {"barrier for electrons": "an error in a change of 1.63 eV, against a bar of 0.50 and 1.60 for predicting no change"}}, "known_limit": "Against 12 measured cases on GaN and SiC, ten of this method's conduction edges were within about 0.8 eV, as often high as low. MgO's was about 3 eV too low, and that of an oxide of Al and Ti 1.5 eV too high. So a change in the barrier for electrons between insulators was no better than predicting none.", "caveats": ["By our own rule, a cell is partly crystallised if its cations' strongest Bragg peak is over half a perfect crystal's. Glassy ones have 0.15 to 0.4 of it, and some lie between.", "The hybrid's gaps of these glasses can miss those of real films by about 2 eV either way. Silica's is 9.9 eV against a measured 8.9 (Afanas'ev and Stesmans, 2000), and MgO's barriers on GaN are 2.3 eV for holes and 0.1 for electrons, against a measured 1.2 and 2.8 (Supardan and colleagues, 2019)."], "why_null": "On GaN, this method put the conduction edge about 3 eV too low for MgO, and 1.5 eV too high for an oxide of Al and Ti, so it gives no barrier for electrons for insulators like those.", "against_photoemission": "This very pair wasn't compared. In the check's MgO on GaN, the insulator's conduction edge over the channel's valence edge is 2.91 eV below one group's measured value, and the barrier for holes is 1.12 eV above one group's measured value. This design may miss by another amount.", "quench_ps": 14.1, "partly_crystallised": false, "strongest_bragg_peak_of_the_cations": 0.161, "barriers_ev": {"electrons": null, "holes": 1.535}, "r2scan_gap_at_one_k_point_ev": 1.483, "largest_force_left_ev_angstrom": 0.081, "structure_from_learned_potential": {"lattice_angstrom": [[9.567, 5.524, 0.0], [-9.567, 5.524, 0.0], [0.0, 0.0, 46.595]], "sites_fractional": [["Ga", 0.0038, 0.5031, 0.6022], ["Ga", 0.166, 0.8361, 0.5979], ["Ga", 0.9998, 0.0027, 0.5998], ["Ga", 0.1673, 0.3325, 0.5994], ["Ga", 0.331, 0.6672, 0.5995], ["Ga", 0.3344, 0.1676, 0.5984], ["Ga", 0.5012, 0.5005, 0.6032], ["Ga", 0.6589, 0.8361, 0.6032], ["Ga", 0.4948, 0.9984, 0.5999], ["Ga", 0.6699, 0.3363, 0.6047], ["Ga", 0.8329, 0.6716, 0.6045], ["Ga", 0.8363, 0.1687, 0.6014], ["N", 0.1644, 0.668, 0.5871], ["N", 0.332, 0.0006, 0.5851], ["N", 0.1659, 0.1664, 0.5866], ["N", 0.3336, 0.4995, 0.5882], ["N", 0.4962, 0.8332, 0.5872], ["N", 0.5042, 0.3345, 0.5884], ["N", 0.667, 0.6723, 0.5898], ["N", 0.83, 0.9999, 0.5886], ["N", 0.6678, 0.1669, 0.59], ["N", 0.8369, 0.5056, 0.5898], ["N", 0.9967, 0.8352, 0.5882], ["N", 0.0005, 0.3356, 0.588], ["Ga", 0.166, 0.6662, 0.5455], ["Ga", 0.3334, 0.0001, 0.5445], ["Ga", 0.1666, 0.1663, 0.5451], ["Ga", 0.3343, 0.4998, 0.5461], ["Ga", 0.5, 0.8334, 0.5457], ["Ga", 0.5017, 0.3343, 0.5465], ["Ga", 0.667, 0.6677, 0.5473], ["Ga", 0.832, 0.9995, 0.5463], ["Ga", 0.6669, 0.1676, 0.5469], ["Ga", 0.8337, 0.501, 0.5474], ["Ga", 0.9984, 0.8327, 0.546], ["Ga", 0.9999, 0.334, 0.5459], ["N", 0.0, 0.5, 0.5327], ["N", 0.1667, 0.8333, 0.5327], ["N", 0.0, 0.0, 0.5327], ["N", 0.1667, 0.3333, 0.5327], ["N", 0.3333, 0.6667, 0.5327], ["N", 0.3333, 0.1667, 0.5327], ["N", 0.5, 0.5, 0.5327], ["N", 0.6667, 0.8333, 0.5327], ["N", 0.5, 0.0, 0.5327], ["N", 0.6667, 0.3333, 0.5327], ["N", 0.8333, 0.6667, 0.5327], ["N", 0.8333, 0.1667, 0.5327], ["Ga", 0.0, 0.5, 0.4907], ["Ga", 0.1667, 0.8333, 0.4907], ["Ga", 0.0, 0.0, 0.4907], ["Ga", 0.1667, 0.3333, 0.4907], ["Ga", 0.3333, 0.6667, 0.4907], ["Ga", 0.3333, 0.1667, 0.4907], ["Ga", 0.5, 0.5, 0.4907], ["Ga", 0.6667, 0.8333, 0.4907], ["Ga", 0.5, 0.0, 0.4907], ["Ga", 0.6667, 0.3333, 0.4907], ["Ga", 0.8333, 0.6667, 0.4907], ["Ga", 0.8333, 0.1667, 0.4907], ["N", 0.1667, 0.6667, 0.4769], ["N", 0.3333, 1.0, 0.4769], ["N", 0.1667, 0.1667, 0.4769], ["N", 0.3333, 0.5, 0.4769], ["N", 0.5, 0.8333, 0.4769], ["N", 0.5, 0.3333, 0.4769], ["N", 0.6667, 0.6667, 0.4769], ["N", 0.8333, 1.0, 0.4769], ["N", 0.6667, 0.1667, 0.4769], ["N", 0.8333, 0.5, 0.4769], ["N", 0.0, 0.8333, 0.4769], ["N", 1.0, 0.3333, 0.4769], ["Ga", 0.1667, 0.6667, 0.4349], ["Ga", 0.3333, 1.0, 0.4349], ["Ga", 0.1667, 0.1667, 0.4349], ["Ga", 0.3333, 0.5, 0.4349], ["Ga", 0.5, 0.8333, 0.4349], ["Ga", 0.5, 0.3333, 0.4349], ["Ga", 0.6667, 0.6667, 0.4349], ["Ga", 0.8333, 1.0, 0.4349], ["Ga", 0.6667, 0.1667, 0.4349], ["Ga", 0.8333, 0.5, 0.4349], ["Ga", 0.0, 0.8333, 0.4349], ["Ga", 1.0, 0.3333, 0.4349], ["N", 0.0, 0.5, 0.4212], ["N", 0.1667, 0.8333, 0.4212], ["N", 0.0, 0.0, 0.4212], ["N", 0.1667, 0.3333, 0.4212], ["N", 0.3333, 0.6667, 0.4212], ["N", 0.3333, 0.1667, 0.4212], ["N", 0.5, 0.5, 0.4212], ["N", 0.6667, 0.8333, 0.4212], ["N", 0.5, 0.0, 0.4212], ["N", 0.6667, 0.3333, 0.4212], ["N", 0.8333, 0.6667, 0.4212], ["N", 0.8333, 0.1667, 0.4212], ["Ga", 0.0, 0.5, 0.3792], ["Ga", 0.1667, 0.8333, 0.3792], ["Ga", 0.0, 0.0, 0.3792], ["Ga", 0.1667, 0.3333, 0.3792], ["Ga", 0.3333, 0.6667, 0.3792], ["Ga", 0.3333, 0.1667, 0.3792], ["Ga", 0.5, 0.5, 0.3792], ["Ga", 0.6667, 0.8333, 0.3792], ["Ga", 0.5, 0.0, 0.3792], ["Ga", 0.6667, 0.3333, 0.3792], ["Ga", 0.8333, 0.6667, 0.3792], ["Ga", 0.8333, 0.1667, 0.3792], ["N", 0.1667, 0.6667, 0.3655], ["N", 0.3333, 1.0, 0.3655], ["N", 0.1667, 0.1667, 0.3655], ["N", 0.3333, 0.5, 0.3655], ["N", 0.5, 0.8333, 0.3655], ["N", 0.5, 0.3333, 0.3655], ["N", 0.6667, 0.6667, 0.3655], ["N", 0.8333, 1.0, 0.3655], ["N", 0.6667, 0.1667, 0.3655], ["N", 0.8333, 0.5, 0.3655], ["N", 0.0, 0.8333, 0.3655], ["N", 1.0, 0.3333, 0.3655], ["H", 0.3333, 1.0, 0.3436], ["H", 0.1667, 0.1667, 0.3436], ["H", 0.3333, 0.5, 0.3436], ["H", 0.5, 0.8333, 0.3436], ["H", 0.6667, 0.6667, 0.3436], ["H", 0.6667, 0.1667, 0.3436], ["H", 0.8333, 0.5, 0.3436], ["H", 0.0, 0.8333, 0.3436], ["H", 1.0, 0.3333, 0.3436], ["Ga", 0.0049, 0.5142, 0.0007], ["Ga", 0.167, 0.8309, 0.0009], ["Ga", 0.0057, 0.0017, 0.9999], ["Ga", 0.1662, 0.3392, 0.0006], ["Ga", 0.3375, 0.6661, 0.9968], ["Ga", 0.3334, 0.1672, 0.0008], ["Ga", 0.5038, 0.5055, 0.0017], ["Ga", 0.6723, 0.8348, 0.0016], ["Ga", 0.5025, 0.9984, 0.9994], ["Ga", 0.6665, 0.3341, 0.9967], ["Ga", 0.8368, 0.6638, 0.9994], ["Ga", 0.838, 0.1706, 0.0008], ["N", 0.1776, 0.673, 0.0149], ["N", 0.3371, 0.0019, 0.0135], ["N", 0.1678, 0.1703, 0.0134], ["N", 0.335, 0.5008, 0.0137], ["N", 0.5046, 0.8337, 0.0129], ["N", 0.5001, 0.334, 0.0124], ["N", 0.6726, 0.6693, 0.015], ["N", 0.8394, 0.0027, 0.0134], ["N", 0.6683, 0.168, 0.0123], ["N", 0.8278, 0.4963, 0.0141], ["N", 0.0006, 0.833, 0.0132], ["N", 0.0001, 0.3415, 0.0138], ["Ga", 0.1687, 0.6675, 0.0559], ["Ga", 0.3342, 0.9999, 0.0556], ["Ga", 0.1669, 0.1674, 0.0557], ["Ga", 0.3334, 0.501, 0.0555], ["Ga", 0.4995, 0.8326, 0.0552], ["Ga", 0.5009, 0.3336, 0.0553], ["Ga", 0.668, 0.6671, 0.0563], ["Ga", 0.8342, 0.0002, 0.0558], ["Ga", 0.6667, 0.1674, 0.055], ["Ga", 0.8321, 0.4992, 0.0555], ["Ga", 0.9997, 0.8326, 0.0556], ["Ga", 0.0, 0.3351, 0.0558], ["N", 0.0, 0.5, 0.0695], ["N", 0.1667, 0.8333, 0.0695], ["N", 0.0, 0.0, 0.0695], ["N", 0.1667, 0.3333, 0.0695], ["N", 0.3333, 0.6667, 0.0695], ["N", 0.3333, 0.1667, 0.0695], ["N", 0.5, 0.5, 0.0695], ["N", 0.6667, 0.8333, 0.0695], ["N", 0.5, 0.0, 0.0695], ["N", 0.6667, 0.3333, 0.0695], ["N", 0.8333, 0.6667, 0.0695], ["N", 0.8333, 0.1667, 0.0695], ["Ga", 0.0, 0.5, 0.1115], ["Ga", 0.1667, 0.8333, 0.1115], ["Ga", 0.0, 0.0, 0.1115], ["Ga", 0.1667, 0.3333, 0.1115], ["Ga", 0.3333, 0.6667, 0.1115], ["Ga", 0.3333, 0.1667, 0.1115], ["Ga", 0.5, 0.5, 0.1115], ["Ga", 0.6667, 0.8333, 0.1115], ["Ga", 0.5, 0.0, 0.1115], ["Ga", 0.6667, 0.3333, 0.1115], ["Ga", 0.8333, 0.6667, 0.1115], ["Ga", 0.8333, 0.1667, 0.1115], ["N", 0.1667, 0.6667, 0.1252], ["N", 0.3333, 1.0, 0.1252], ["N", 0.1667, 0.1667, 0.1252], ["N", 0.3333, 0.5, 0.1252], ["N", 0.5, 0.8333, 0.1252], ["N", 0.5, 0.3333, 0.1252], ["N", 0.6667, 0.6667, 0.1252], ["N", 0.8333, 1.0, 0.1252], ["N", 0.6667, 0.1667, 0.1252], ["N", 0.8333, 0.5, 0.1252], ["N", 0.0, 0.8333, 0.1252], ["N", 1.0, 0.3333, 0.1252], ["Ga", 0.1667, 0.6667, 0.1672], ["Ga", 0.3333, 1.0, 0.1672], ["Ga", 0.1667, 0.1667, 0.1672], ["Ga", 0.3333, 0.5, 0.1672], ["Ga", 0.5, 0.8333, 0.1672], ["Ga", 0.5, 0.3333, 0.1672], ["Ga", 0.6667, 0.6667, 0.1672], ["Ga", 0.8333, 1.0, 0.1672], ["Ga", 0.6667, 0.1667, 0.1672], ["Ga", 0.8333, 0.5, 0.1672], ["Ga", 0.0, 0.8333, 0.1672], ["Ga", 1.0, 0.3333, 0.1672], ["N", 0.0, 0.5, 0.181], ["N", 0.1667, 0.8333, 0.181], ["N", 0.0, 0.0, 0.181], ["N", 0.1667, 0.3333, 0.181], ["N", 0.3333, 0.6667, 0.181], ["N", 0.3333, 0.1667, 0.181], ["N", 0.5, 0.5, 0.181], ["N", 0.6667, 0.8333, 0.181], ["N", 0.5, 0.0, 0.181], ["N", 0.6667, 0.3333, 0.181], ["N", 0.8333, 0.6667, 0.181], ["N", 0.8333, 0.1667, 0.181], ["Ga", 0.0, 0.5, 0.223], ["Ga", 0.1667, 0.8333, 0.223], ["Ga", 0.0, 0.0, 0.223], ["Ga", 0.1667, 0.3333, 0.223], ["Ga", 0.3333, 0.6667, 0.223], ["Ga", 0.3333, 0.1667, 0.223], ["Ga", 0.5, 0.5, 0.223], ["Ga", 0.6667, 0.8333, 0.223], ["Ga", 0.5, 0.0, 0.223], ["Ga", 0.6667, 0.3333, 0.223], ["Ga", 0.8333, 0.6667, 0.223], ["Ga", 0.8333, 0.1667, 0.223], ["N", 0.1667, 0.6667, 0.2367], ["N", 0.3333, 1.0, 0.2367], ["N", 0.1667, 0.1667, 0.2367], ["N", 0.3333, 0.5, 0.2367], ["N", 0.5, 0.8333, 0.2367], ["N", 0.5, 0.3333, 0.2367], ["N", 0.6667, 0.6667, 0.2367], ["N", 0.8333, 1.0, 0.2367], ["N", 0.6667, 0.1667, 0.2367], ["N", 0.8333, 0.5, 0.2367], ["N", 0.0, 0.8333, 0.2367], ["N", 1.0, 0.3333, 0.2367], ["H", 0.3333, 1.0, 0.2586], ["H", 0.1667, 0.1667, 0.2586], ["H", 0.3333, 0.5, 0.2586], ["H", 0.5, 0.8333, 0.2586], ["H", 0.6667, 0.6667, 0.2586], ["H", 0.6667, 0.1667, 0.2586], ["H", 0.8333, 0.5, 0.2586], ["H", 0.0, 0.8333, 0.2586], ["H", 1.0, 0.3333, 0.2586], ["Mg", 0.495, 0.0406, 0.7048], ["O", 0.9832, 0.026, 0.6411], ["O", 0.8106, 0.2295, 0.8734], ["O", 0.806, 0.6733, 0.757], ["O", 0.1725, 0.7389, 0.8093], ["O", 0.4806, 0.0887, 0.9128], ["O", 0.962, 0.3908, 0.9373], ["O", 0.3269, 0.6651, 0.9587], ["Mg", 0.0324, 0.5432, 0.8262], ["O", 0.5628, 0.7984, 0.873], ["P", 0.1034, 0.1866, 0.8208], ["P", 0.8251, 0.6586, 0.7896], ["O", 0.0802, 0.4642, 0.783], ["P", 0.0024, 0.2838, 0.9443], ["O", 0.8624, 0.1328, 0.7466], ["P", 0.182, 0.0057, 0.9476], ["O", 0.3685, 0.5076, 0.8896], ["O", 0.8682, 0.5824, 0.9054], ["O", 0.5479, 0.4696, 0.6952], ["O", 0.1856, 0.9991, 0.9156], ["O", 0.172, 0.8591, 0.6383], ["O", 0.7436, 0.906, 0.8369], ["P", 0.876, 0.4678, 0.7169], ["P", 0.2546, 0.9518, 0.7509], ["O", 0.2127, 0.1923, 0.8005], ["Mg", 0.3339, 0.5022, 0.8337], ["O", 0.4072, 0.8437, 0.9154], ["P", 0.3099, 0.9941, 0.6489], ["O", 0.5248, 0.2686, 0.7946], ["O", 0.6455, 0.6752, 0.9178], ["Mg", 0.8365, 0.0025, 0.9299], ["O", 0.3385, 0.5256, 0.7857], ["Mg", 0.6784, 0.501, 0.6627], ["O", 0.5223, 0.0028, 0.9597], ["O", 0.6764, 0.5464, 0.7991], ["O", 0.4658, 0.3376, 0.7417], ["O", 0.7617, 0.3924, 0.7386], ["O", 0.3124, 0.6599, 0.6385], ["O", 0.1398, 0.3414, 0.9615], ["O", 0.2336, 0.0695, 0.7383], ["Mg", 0.3486, 0.2051, 0.7742], ["O", 0.9176, 0.5922, 0.7935], ["O", 0.1952, 0.8825, 0.9608], ["O", 0.0498, 0.5124, 0.6421], ["O", 0.509, 0.4918, 0.6412], ["O", 0.7036, 0.3528, 0.6428], ["O", 0.2248, 0.4897, 0.6782], ["O", 0.8754, 0.9777, 0.8898], ["O", 0.7008, 0.8233, 0.9608], ["O", 0.149, 0.3275, 0.8348], ["Mg", 0.1812, 0.6931, 0.9446], ["Mg", 0.4931, 0.7431, 0.7891], ["O", 0.6976, 0.1321, 0.7812], ["O", 0.0099, 0.8594, 0.6935], ["O", 0.7036, 0.3871, 0.8574], ["Mg", 0.4972, 0.2543, 0.9326], ["O", 0.4435, 0.4095, 0.8514], ["O", 0.6835, 0.9023, 0.7712], ["Mg", 0.7656, 0.2567, 0.6687], ["O", 0.0073, 0.5871, 0.7308], ["P", 0.2161, 0.496, 0.7658], ["Mg", 0.6958, 0.5375, 0.8853], ["P", 0.0136, 0.1725, 0.6532], ["O", 0.3098, 0.9981, 0.6809], ["O", 0.174, 0.6828, 0.6801], ["P", 0.0039, 0.661, 0.8865], ["Mg", 0.0929, 0.6559, 0.7715], ["Mg", 0.0655, 0.1426, 0.885], ["O", 0.7905, 0.6547, 0.9591], ["O", 0.6486, 0.059, 0.6763], ["O", 0.4375, 0.9892, 0.6377], ["O", 0.6638, 0.0103, 0.9169], ["Mg", 0.8983, 0.2687, 0.7913], ["Mg", 0.9092, 0.8753, 0.8589], ["P", 0.6656, 0.6729, 0.9498], ["Mg", 0.3085, 0.732, 0.713], ["O", 0.6272, 0.8784, 0.6403], ["O", 0.6634, 0.3466, 0.9574], ["Mg", 0.0041, 0.2664, 0.7202], ["O", 0.1332, 0.7177, 0.9063], ["O", 0.9041, 0.3584, 0.7011], ["P", 0.302, 0.7843, 0.8286], ["Mg", 0.7292, 0.0214, 0.8753], ["O", 0.4752, 0.8168, 0.6869], ["Mg", 0.5176, 0.0852, 0.8027], ["O", 0.1502, 0.2864, 0.6392], ["O", 0.0049, 0.5599, 0.8652], ["O", 0.7322, 0.8849, 0.6871], ["O", 0.3149, 0.884, 0.8523], ["O", 0.7129, 0.6884, 0.8593], ["P", 0.5216, 0.9877, 0.9269], ["Mg", 0.9529, 0.7474, 0.7291], ["P", 0.1909, 0.5827, 0.6598], ["O", 0.3209, 0.2614, 0.695], ["P", 0.7506, 0.2778, 0.8497], ["O", 0.3445, 0.0152, 0.7771], ["O", 0.6022, 0.0093, 0.7339], ["O", 0.5138, 0.3903, 0.9019], ["Mg", 0.1774, 0.0565, 0.6986], ["O", 0.879, 0.1574, 0.9621], ["O", 0.01, 0.2041, 0.9188], ["O", 0.8444, 0.6913, 0.6443], ["O", 0.8903, 0.1932, 0.6427], ["O", 0.173, 0.3819, 0.7433], ["O", 0.2655, 0.2439, 0.8874], ["P", 0.6197, 0.9064, 0.6734], ["Mg", 0.8684, 0.8568, 0.6685], ["P", 0.3923, 0.3849, 0.8835], ["O", 0.4345, 0.8612, 0.8088], ["O", 0.3041, 0.1219, 0.6371], ["O", 0.9674, 0.1436, 0.8024], ["O", 0.266, 0.6419, 0.7512], ["O", 0.3144, 0.1461, 0.959], ["O", 0.0261, 0.1674, 0.6853], ["Mg", 0.2813, 0.9112, 0.8921], ["O", 0.8807, 0.7986, 0.8049], ["Mg", 0.4585, 0.6904, 0.9087], ["O", 0.1088, 0.8285, 0.7565], ["P", 0.7088, 0.043, 0.7568], ["P", 0.4701, 0.3227, 0.709], ["Mg", 0.638, 0.4091, 0.7661], ["P", 0.6314, 0.76, 0.849], ["Mg", 0.5782, 0.3896, 0.8272], ["O", 0.6217, 0.146, 0.8384], ["O", 0.8442, 0.546, 0.6924], ["O", 0.533, 0.6738, 0.8247], ["Mg", 0.0137, 0.7107, 0.6689], ["Mg", 0.3681, 0.4322, 0.6711], ["O", 0.8611, 0.3479, 0.8248], ["O", 0.0104, 0.7876, 0.872], ["O", 0.3263, 0.9044, 0.7289], ["O", 0.2778, 0.6416, 0.8391], ["Mg", 0.8523, 0.4879, 0.9426], ["O", 0.5288, 0.5545, 0.9627], ["O", 0.0471, 0.0007, 0.9593], ["O", 0.0084, 0.6084, 0.9681], ["O", 0.0566, 0.0703, 0.8437], ["Mg", 0.8357, 0.9441, 0.7995], ["O", 0.5386, 0.2372, 0.7003]]}, "structure_after_r2scan": {"lattice_angstrom": [[9.567, 5.524, 0.0], [-9.567, 5.524, 0.0], [0.0, 0.0, 46.595]], "sites_fractional": [["Ga", 0.0028, 0.5013, 0.6028], ["Ga", 0.1641, 0.8341, 0.5985], ["Ga", 0.998, 0.0006, 0.6007], ["Ga", 0.1654, 0.3303, 0.6003], ["Ga", 0.3293, 0.6657, 0.6002], ["Ga", 0.3326, 0.1656, 0.5994], ["Ga", 0.4991, 0.4984, 0.6043], ["Ga", 0.6572, 0.8347, 0.6038], ["Ga", 0.4931, 0.9967, 0.6006], ["Ga", 0.6679, 0.3336, 0.6051], ["Ga", 0.8307, 0.6686, 0.6051], ["Ga", 0.8346, 0.167, 0.602], ["N", 0.1631, 0.6666, 0.5873], ["N", 0.3305, 0.9992, 0.5855], ["N", 0.1644, 0.1646, 0.5871], ["N", 0.3315, 0.4977, 0.5887], ["N", 0.4946, 0.8318, 0.5875], ["N", 0.502, 0.3326, 0.5888], ["N", 0.6647, 0.6703, 0.5902], ["N", 0.8288, 0.9984, 0.589], ["N", 0.6662, 0.1645, 0.59], ["N", 0.8357, 0.5033, 0.5901], ["N", 0.995, 0.8335, 0.5886], ["N", 0.9993, 0.3338, 0.5883], ["Ga", 0.1659, 0.6661, 0.5458], ["Ga", 0.3333, 0.0001, 0.5449], ["Ga", 0.1665, 0.1662, 0.5456], ["Ga", 0.334, 0.4995, 0.5466], ["Ga", 0.4998, 0.8333, 0.5461], ["Ga", 0.5014, 0.334, 0.5469], ["Ga", 0.6667, 0.6674, 0.5477], ["Ga", 0.8318, 0.9993, 0.5466], ["Ga", 0.6667, 0.1672, 0.5471], ["Ga", 0.8337, 0.5009, 0.5476], ["Ga", 0.9981, 0.8326, 0.5464], ["Ga", 0.9999, 0.3339, 0.5463], ["N", 0.0, 0.5, 0.5327], ["N", 0.1667, 0.8333, 0.5327], ["N", 0.0, 0.0, 0.5327], ["N", 0.1667, 0.3333, 0.5327], ["N", 0.3333, 0.6667, 0.5327], ["N", 0.3333, 0.1667, 0.5327], ["N", 0.5, 0.5, 0.5327], ["N", 0.6667, 0.8333, 0.5327], ["N", 0.5, 0.0, 0.5327], ["N", 0.6667, 0.3333, 0.5327], ["N", 0.8333, 0.6667, 0.5327], ["N", 0.8333, 0.1667, 0.5327], ["Ga", 0.0, 0.5, 0.4907], ["Ga", 0.1667, 0.8333, 0.4907], ["Ga", 0.0, 0.0, 0.4907], ["Ga", 0.1667, 0.3333, 0.4907], ["Ga", 0.3333, 0.6667, 0.4907], ["Ga", 0.3333, 0.1667, 0.4907], ["Ga", 0.5, 0.5, 0.4907], ["Ga", 0.6667, 0.8333, 0.4907], ["Ga", 0.5, 0.0, 0.4907], ["Ga", 0.6667, 0.3333, 0.4907], ["Ga", 0.8333, 0.6667, 0.4907], ["Ga", 0.8333, 0.1667, 0.4907], ["N", 0.1667, 0.6667, 0.4769], ["N", 0.3333, 1.0, 0.4769], ["N", 0.1667, 0.1667, 0.4769], ["N", 0.3333, 0.5, 0.4769], ["N", 0.5, 0.8333, 0.4769], ["N", 0.5, 0.3333, 0.4769], ["N", 0.6667, 0.6667, 0.4769], ["N", 0.8333, 1.0, 0.4769], ["N", 0.6667, 0.1667, 0.4769], ["N", 0.8333, 0.5, 0.4769], ["N", 0.0, 0.8333, 0.4769], ["N", 1.0, 0.3333, 0.4769], ["Ga", 0.1667, 0.6667, 0.4349], ["Ga", 0.3333, 1.0, 0.4349], ["Ga", 0.1667, 0.1667, 0.4349], ["Ga", 0.3333, 0.5, 0.4349], ["Ga", 0.5, 0.8333, 0.4349], ["Ga", 0.5, 0.3333, 0.4349], ["Ga", 0.6667, 0.6667, 0.4349], ["Ga", 0.8333, 1.0, 0.4349], ["Ga", 0.6667, 0.1667, 0.4349], ["Ga", 0.8333, 0.5, 0.4349], ["Ga", 0.0, 0.8333, 0.4349], ["Ga", 1.0, 0.3333, 0.4349], ["N", 0.0, 0.5, 0.4212], ["N", 0.1667, 0.8333, 0.4212], ["N", 0.0, 0.0, 0.4212], ["N", 0.1667, 0.3333, 0.4212], ["N", 0.3333, 0.6667, 0.4212], ["N", 0.3333, 0.1667, 0.4212], ["N", 0.5, 0.5, 0.4212], ["N", 0.6667, 0.8333, 0.4212], ["N", 0.5, 0.0, 0.4212], ["N", 0.6667, 0.3333, 0.4212], ["N", 0.8333, 0.6667, 0.4212], ["N", 0.8333, 0.1667, 0.4212], ["Ga", 0.0, 0.5, 0.3792], ["Ga", 0.1667, 0.8333, 0.3792], ["Ga", 0.0, 0.0, 0.3792], ["Ga", 0.1667, 0.3333, 0.3792], ["Ga", 0.3333, 0.6667, 0.3792], ["Ga", 0.3333, 0.1667, 0.3792], ["Ga", 0.5, 0.5, 0.3792], ["Ga", 0.6667, 0.8333, 0.3792], ["Ga", 0.5, 0.0, 0.3792], ["Ga", 0.6667, 0.3333, 0.3792], ["Ga", 0.8333, 0.6667, 0.3792], ["Ga", 0.8333, 0.1667, 0.3792], ["N", 0.1667, 0.6667, 0.3655], ["N", 0.3333, 1.0, 0.3655], ["N", 0.1667, 0.1667, 0.3655], ["N", 0.3333, 0.5, 0.3655], ["N", 0.5, 0.8333, 0.3655], ["N", 0.5, 0.3333, 0.3655], ["N", 0.6667, 0.6667, 0.3655], ["N", 0.8333, 1.0, 0.3655], ["N", 0.6667, 0.1667, 0.3655], ["N", 0.8333, 0.5, 0.3655], ["N", 0.0, 0.8333, 0.3655], ["N", 1.0, 0.3333, 0.3655], ["H", 0.3333, 1.0, 0.3436], ["H", 0.1667, 0.1667, 0.3436], ["H", 0.3333, 0.5, 0.3436], ["H", 0.5, 0.8333, 0.3436], ["H", 0.6667, 0.6667, 0.3436], ["H", 0.6667, 0.1667, 0.3436], ["H", 0.8333, 0.5, 0.3436], ["H", 0.0, 0.8333, 0.3436], ["H", 1.0, 0.3333, 0.3436], ["Ga", 0.0066, 0.5106, 0.9979], ["Ga", 0.1553, 0.8181, 0.9988], ["Ga", 0.0085, 0.0031, 0.0002], ["Ga", 0.168, 0.337, 0.0016], ["Ga", 0.3392, 0.6663, 0.996], ["Ga", 0.3342, 0.1654, 0.0017], ["Ga", 0.5047, 0.5045, 0.0022], ["Ga", 0.6725, 0.835, 0.0024], ["Ga", 0.4991, 0.9979, 0.9998], ["Ga", 0.6677, 0.3346, 0.9976], ["Ga", 0.8398, 0.6663, 0.0004], ["Ga", 0.8393, 0.1697, 0.0004], ["N", 0.1787, 0.6678, 0.0145], ["N", 0.3331, 0.9976, 0.0137], ["N", 0.1697, 0.1699, 0.0142], ["N", 0.3368, 0.5016, 0.0135], ["N", 0.5046, 0.8338, 0.0129], ["N", 0.5008, 0.3337, 0.0131], ["N", 0.673, 0.6692, 0.0153], ["N", 0.8407, 0.0029, 0.0134], ["N", 0.6692, 0.167, 0.0121], ["N", 0.8322, 0.497, 0.0137], ["N", 0.0007, 0.8351, 0.014], ["N", 0.0012, 0.338, 0.0143], ["Ga", 0.1685, 0.6667, 0.0553], ["Ga", 0.3331, 0.9988, 0.0553], ["Ga", 0.167, 0.1673, 0.056], ["Ga", 0.3334, 0.5014, 0.0554], ["Ga", 0.4989, 0.8325, 0.055], ["Ga", 0.5007, 0.3334, 0.0555], ["Ga", 0.6681, 0.667, 0.0564], ["Ga", 0.8347, 0.0007, 0.0557], ["Ga", 0.6669, 0.1672, 0.0548], ["Ga", 0.8335, 0.4992, 0.0551], ["Ga", 0.0005, 0.8332, 0.0557], ["Ga", 0.0, 0.335, 0.0556], ["N", 0.0, 0.5, 0.0695], ["N", 0.1667, 0.8333, 0.0695], ["N", 0.0, 0.0, 0.0695], ["N", 0.1667, 0.3333, 0.0695], ["N", 0.3333, 0.6667, 0.0695], ["N", 0.3333, 0.1667, 0.0695], ["N", 0.5, 0.5, 0.0695], ["N", 0.6667, 0.8333, 0.0695], ["N", 0.5, 0.0, 0.0695], ["N", 0.6667, 0.3333, 0.0695], ["N", 0.8333, 0.6667, 0.0695], ["N", 0.8333, 0.1667, 0.0695], ["Ga", 0.0, 0.5, 0.1115], ["Ga", 0.1667, 0.8333, 0.1115], ["Ga", 0.0, 0.0, 0.1115], ["Ga", 0.1667, 0.3333, 0.1115], ["Ga", 0.3333, 0.6667, 0.1115], ["Ga", 0.3333, 0.1667, 0.1115], ["Ga", 0.5, 0.5, 0.1115], ["Ga", 0.6667, 0.8333, 0.1115], ["Ga", 0.5, 0.0, 0.1115], ["Ga", 0.6667, 0.3333, 0.1115], ["Ga", 0.8333, 0.6667, 0.1115], ["Ga", 0.8333, 0.1667, 0.1115], ["N", 0.1667, 0.6667, 0.1252], ["N", 0.3333, 1.0, 0.1252], ["N", 0.1667, 0.1667, 0.1252], ["N", 0.3333, 0.5, 0.1252], ["N", 0.5, 0.8333, 0.1252], ["N", 0.5, 0.3333, 0.1252], ["N", 0.6667, 0.6667, 0.1252], ["N", 0.8333, 1.0, 0.1252], ["N", 0.6667, 0.1667, 0.1252], ["N", 0.8333, 0.5, 0.1252], ["N", 0.0, 0.8333, 0.1252], ["N", 1.0, 0.3333, 0.1252], ["Ga", 0.1667, 0.6667, 0.1672], ["Ga", 0.3333, 1.0, 0.1672], ["Ga", 0.1667, 0.1667, 0.1672], ["Ga", 0.3333, 0.5, 0.1672], ["Ga", 0.5, 0.8333, 0.1672], ["Ga", 0.5, 0.3333, 0.1672], ["Ga", 0.6667, 0.6667, 0.1672], ["Ga", 0.8333, 1.0, 0.1672], ["Ga", 0.6667, 0.1667, 0.1672], ["Ga", 0.8333, 0.5, 0.1672], ["Ga", 0.0, 0.8333, 0.1672], ["Ga", 1.0, 0.3333, 0.1672], ["N", 0.0, 0.5, 0.181], ["N", 0.1667, 0.8333, 0.181], ["N", 0.0, 0.0, 0.181], ["N", 0.1667, 0.3333, 0.181], ["N", 0.3333, 0.6667, 0.181], ["N", 0.3333, 0.1667, 0.181], ["N", 0.5, 0.5, 0.181], ["N", 0.6667, 0.8333, 0.181], ["N", 0.5, 0.0, 0.181], ["N", 0.6667, 0.3333, 0.181], ["N", 0.8333, 0.6667, 0.181], ["N", 0.8333, 0.1667, 0.181], ["Ga", 0.0, 0.5, 0.223], ["Ga", 0.1667, 0.8333, 0.223], ["Ga", 0.0, 0.0, 0.223], ["Ga", 0.1667, 0.3333, 0.223], ["Ga", 0.3333, 0.6667, 0.223], ["Ga", 0.3333, 0.1667, 0.223], ["Ga", 0.5, 0.5, 0.223], ["Ga", 0.6667, 0.8333, 0.223], ["Ga", 0.5, 0.0, 0.223], ["Ga", 0.6667, 0.3333, 0.223], ["Ga", 0.8333, 0.6667, 0.223], ["Ga", 0.8333, 0.1667, 0.223], ["N", 0.1667, 0.6667, 0.2367], ["N", 0.3333, 1.0, 0.2367], ["N", 0.1667, 0.1667, 0.2367], ["N", 0.3333, 0.5, 0.2367], ["N", 0.5, 0.8333, 0.2367], ["N", 0.5, 0.3333, 0.2367], ["N", 0.6667, 0.6667, 0.2367], ["N", 0.8333, 1.0, 0.2367], ["N", 0.6667, 0.1667, 0.2367], ["N", 0.8333, 0.5, 0.2367], ["N", 0.0, 0.8333, 0.2367], ["N", 1.0, 0.3333, 0.2367], ["H", 0.3333, 1.0, 0.2586], ["H", 0.1667, 0.1667, 0.2586], ["H", 0.3333, 0.5, 0.2586], ["H", 0.5, 0.8333, 0.2586], ["H", 0.6667, 0.6667, 0.2586], ["H", 0.6667, 0.1667, 0.2586], ["H", 0.8333, 0.5, 0.2586], ["H", 0.0, 0.8333, 0.2586], ["H", 1.0, 0.3333, 0.2586], ["Mg", 0.4888, 0.0306, 0.7058], ["O", 0.9787, 0.0214, 0.6418], ["O", 0.8165, 0.2417, 0.8738], ["O", 0.791, 0.6736, 0.7556], ["O", 0.1562, 0.7138, 0.8096], ["O", 0.4933, 0.1152, 0.9144], ["O", 0.9627, 0.4096, 0.9578], ["O", 0.3291, 0.6711, 0.9574], ["Mg", 0.9876, 0.5391, 0.8243], ["O", 0.5547, 0.7985, 0.8756], ["P", 0.0916, 0.1827, 0.8234], ["P", 0.8039, 0.6497, 0.7877], ["O", 0.0613, 0.4494, 0.7824], ["P", 0.0049, 0.3021, 0.9478], ["O", 0.8512, 0.1266, 0.7498], ["P", 0.1902, 0.0185, 0.948], ["O", 0.3594, 0.5173, 0.8927], ["O", 0.8504, 0.5778, 0.907], ["O", 0.5398, 0.4589, 0.6971], ["O", 0.1942, 0.0104, 0.9163], ["O", 0.1696, 0.8559, 0.6388], ["O", 0.7368, 0.9081, 0.8401], ["P", 0.8671, 0.4595, 0.7172], ["P", 0.2445, 0.943, 0.7526], ["O", 0.2107, 0.2071, 0.8038], ["Mg", 0.316, 0.4986, 0.8363], ["O", 0.3795, 0.858, 0.916], ["P", 0.3074, 0.9902, 0.6495], ["O", 0.5079, 0.252, 0.7991], ["O", 0.6489, 0.6786, 0.9185], ["Mg", 0.8053, 0.9942, 0.9315], ["O", 0.3197, 0.5188, 0.7889], ["Mg", 0.6696, 0.4906, 0.6639], ["O", 0.5125, 0.0047, 0.9602], ["O", 0.6574, 0.5323, 0.7974], ["O", 0.4603, 0.3203, 0.7436], ["O", 0.7561, 0.3856, 0.7396], ["O", 0.31, 0.6605, 0.639], ["O", 0.1419, 0.3305, 0.9623], ["O", 0.2205, 0.0595, 0.7403], ["Mg", 0.3346, 0.1938, 0.7772], ["O", 0.8982, 0.5833, 0.791], ["O", 0.2106, 0.9003, 0.961], ["O", 0.0477, 0.5092, 0.6426], ["O", 0.503, 0.4849, 0.6423], ["O", 0.6975, 0.3453, 0.6432], ["O", 0.2244, 0.4876, 0.6783], ["O", 0.8749, 0.0159, 0.8929], ["O", 0.6955, 0.8248, 0.9615], ["O", 0.1254, 0.3165, 0.8404], ["Mg", 0.1957, 0.7221, 0.9437], ["Mg", 0.485, 0.7343, 0.7915], ["O", 0.6789, 0.1239, 0.7824], ["O", 0.0042, 0.8521, 0.6941], ["O", 0.6775, 0.3676, 0.8579], ["Mg", 0.4981, 0.2693, 0.9348], ["O", 0.423, 0.4075, 0.8544], ["O", 0.6726, 0.8968, 0.7743], ["Mg", 0.7614, 0.2519, 0.6697], ["O", 0.9969, 0.5842, 0.7303], ["P", 0.2021, 0.4835, 0.7669], ["Mg", 0.6741, 0.5422, 0.8891], ["P", 0.0083, 0.1682, 0.6539], ["O", 0.3051, 0.9911, 0.6816], ["O", 0.1695, 0.6773, 0.6809], ["P", 0.9841, 0.6581, 0.888], ["Mg", 0.0801, 0.6422, 0.7708], ["Mg", 0.041, 0.2045, 0.8826], ["O", 0.7899, 0.661, 0.9604], ["O", 0.6475, 0.0534, 0.6774], ["O", 0.4361, 0.987, 0.6384], ["O", 0.639, 0.9972, 0.9169], ["Mg", 0.8845, 0.2586, 0.7914], ["Mg", 0.9084, 0.8969, 0.867], ["P", 0.6636, 0.6753, 0.9505], ["Mg", 0.3024, 0.7252, 0.7143], ["O", 0.6222, 0.8717, 0.641], ["O", 0.6659, 0.3608, 0.9589], ["Mg", 0.9936, 0.2542, 0.7225], ["O", 0.1132, 0.693, 0.9063], ["O", 0.8985, 0.3497, 0.7026], ["P", 0.2853, 0.7734, 0.8296], ["Mg", 0.7088, 0.0278, 0.8748], ["O", 0.4693, 0.8138, 0.6877], ["Mg", 0.5012, 0.0686, 0.8069], ["O", 0.1458, 0.2817, 0.6401], ["O", 0.9711, 0.5693, 0.8628], ["O", 0.7241, 0.8736, 0.6879], ["O", 0.2915, 0.8831, 0.8503], ["O", 0.7113, 0.6956, 0.8625], ["P", 0.5069, 0.9971, 0.9272], ["Mg", 0.9455, 0.7452, 0.7301], ["P", 0.1892, 0.5802, 0.6602], ["O", 0.3145, 0.2508, 0.697], ["P", 0.7373, 0.27, 0.8505], ["O", 0.3309, 0.0047, 0.7792], ["O", 0.5929, 0.9966, 0.7351], ["O", 0.493, 0.3903, 0.9044], ["Mg", 0.1725, 0.0467, 0.7], ["O", 0.882, 0.156, 0.9605], ["O", 0.0118, 0.2934, 0.9163], ["O", 0.8397, 0.6855, 0.6448], ["O", 0.8859, 0.1895, 0.643], ["O", 0.1661, 0.3668, 0.7454], ["O", 0.2365, 0.2542, 0.8913], ["P", 0.6146, 0.8999, 0.6742], ["Mg", 0.8631, 0.8502, 0.6691], ["P", 0.371, 0.3874, 0.8867], ["O", 0.4185, 0.849, 0.81], ["O", 0.303, 0.1196, 0.6381], ["O", 0.9584, 0.1399, 0.8044], ["O", 0.2511, 0.6266, 0.7513], ["O", 0.3189, 0.1596, 0.9601], ["O", 0.0176, 0.1628, 0.686], ["Mg", 0.2378, 0.8982, 0.8891], ["O", 0.8582, 0.7839, 0.8047], ["Mg", 0.4347, 0.6983, 0.9111], ["O", 0.099, 0.8188, 0.758], ["P", 0.6954, 0.034, 0.7589], ["P", 0.4644, 0.3114, 0.7107], ["Mg", 0.6279, 0.3776, 0.7692], ["P", 0.6248, 0.7612, 0.8517], ["Mg", 0.5562, 0.3873, 0.8291], ["O", 0.6179, 0.1214, 0.8424], ["O", 0.8324, 0.5304, 0.6918], ["O", 0.5266, 0.671, 0.8277], ["Mg", 0.0062, 0.7008, 0.67], ["Mg", 0.3624, 0.422, 0.6728], ["O", 0.8368, 0.3389, 0.8239], ["O", 0.0081, 0.8024, 0.8791], ["O", 0.3179, 0.8977, 0.7304], ["O", 0.2743, 0.6456, 0.8445], ["Mg", 0.8546, 0.5141, 0.9463], ["O", 0.528, 0.5567, 0.9633], ["O", 0.0535, 0.0063, 0.9602], ["O", 0.0213, 0.6505, 0.971], ["O", 0.0471, 0.0639, 0.8451], ["Mg", 0.8268, 0.9381, 0.8025], ["O", 0.5337, 0.2275, 0.7013]]}, "definitions": "The barrier for holes is the channel's valence edge less the insulator's, and that for electrons is the insulator's conduction edge less the channel's. By our own rule, the glass's valence edge passes over one filled level for every 20 anions, which in oxides usually puts it 0.2 to 0.7 eV under the highest, and with nitrogen can put it further. Its conduction edge passes over up to as many empty levels that are spread over fewer than ten atoms.", "run_times": ["r²SCAN and HSE06 on the channel's crystal (4 atoms): 11 s on 16 vCPUs (Intel Xeon).", "melt, quench and vibrations of the glass with PET-MAD, 6 runs (117 atoms): 2,552 to 2,746 s each on 4 vCPUs (AMD EPYC).", "r²SCAN relaxation of the glass in the DFT code, 6 runs (117 atoms): 123 to 1,277 s each on 16 vCPUs (AMD EPYC, Intel Xeon).", "levels of the glass in the DFT code, once with HSE06 and twice with dielectric-dependent PBE0, 6 runs (117 atoms): 252 to 378 s each on 16 vCPUs (AMD EPYC, Intel Xeon).", "melt and quench of the insulator on the channel with PET-MAD, 10 runs (307 atoms): 865 to 2,162 s each on 16 vCPUs (AMD EPYC, Intel Xeon).", "r²SCAN relaxation of the stack in the DFT code, 10 runs (397 atoms): 474 to 1,137 s each on 16 vCPUs (Intel Xeon)."]}